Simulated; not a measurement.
{"step": "SiClF3* → SiClF2* + F*", "face": "MnP-type RhSi(011)", "about": "Part of a network of reactions for the thermal atomic layer deposition of RhSi on itself. The slab was cut from the crystal at rev-vdW-DF2's lattice (a = 5.570, b = 3.107, c = 6.393 Å), and is 7.0 Å thick, with its lowest 50% of atoms held and Si outermost. In rev-vdW-DF2 it had the lowest surface energy of 38 endings of 9 low-index faces that aren't polar, each in its smallest cell, at chemical potentials midway between those of the film's equilibria with its two neighbouring solids. In rev-vdW-DF2's tests of this slab with Cl, CO and an adatom, a finer k-mesh than the energies' moved an energy of adsorption by up to 0.02 eV (1.2%), and more held layers by 0.05 eV (3.8%), where the percentages are of those energies' mean size. The film is taken to be this form of the crystal, though it may grow in another, or be amorphous.", "method": "Plane-wave PAW DFT in our DFT code. rev-vdW-DF2 made the structures and vibrations, from starts that learned potentials proposed, and r²SCAN+rVV10, optB88-vdW and RPBE are single points on those structures. optB88-vdW is close kin to rev-vdW-DF2, so their agreement shows little, and RPBE has no dispersion, so it binds large fragments too weakly. A star marks what is adsorbed. Each fragment is alone in its cell on a clean face, where a film that grows is crowded and rough. Energies are electronic, with no zero-point energy unless they say so. The slab is Rh48Si48, with its lowest 48 atoms held, in a cell of 1.58 nm² by 25 Å, with a dipole correction. Its k-mesh is 2×2 shifted for structures and 2×2 shifted for energies, which are extrapolated from a Gaussian smearing of 0.2 eV. Each energy had a search for lower electronic states. rev-vdW-DF2's also tested for a magnet, and the other methods have spin only where it found one. Wavenumbers are with the slab held still, so by the reduced mass the stretch of a bond to one of its atoms is too low, by up to about half where that atom is much the lighter. Reactants and products are each at their lowest found, and apart, from runs that aren't among those timed here. For a metal complex that any cycle doses, a whole silane, H2, O2, O3 and N2O, that is only among the forms in which it lands from the gas. Free molecules and solids were relaxed in rev-vdW-DF2 too, in cells and meshes of their own, and each method has one cutoff for them and the slab. Atoms count as bonded within 1.22 times the sum of their covalent radii plus 0.1 Å, and hollows of different stacking aren't told apart.", "search": "The learned potential PET-MAD began 18 scans and 40 guesses with the bonds half made, and refined the lowest, which it also tried at 24 other places. Another learned potential climbed from 32 copies of the lowest tops. DFT tried 3 of the lowest paths, and a lower one may exist. Moves between sites and conformers are taken to be faster than the step. One calculator jumped between all these structures, which is the likely cause of any warning on its trajectory's energy.", "known_errors": ["Against 15 barriers of small molecules on Ru, Rh, Ir and NiAl, derived from measurements (three are those of functionals that match molecular beams, one of them RPBE), the mean absolute error was 0.41 eV (46% of the mean size) in rev-vdW-DF2, 0.50 (55%) in r²SCAN+rVV10, 0.35 (39%) in optB88-vdW and 0.16 (18%) in RPBE. On average rev-vdW-DF2 put the 7 from the gas 0.56 eV (77%) too low, the 5 splittings on the surface 0.29 eV (31%) too low and the 3 recombinations 0.28 eV (22%) too high. In rev-vdW-DF2, 29 differences between them of over 0.2 eV (0.87 on average) were 58% off, and 86% had the right sign. So rev-vdW-DF2 missed our pass mark (0.2 eV and 25%, with differences under 50% off and 85% right in sign). RPBE met it. Trends between faces are barely tested. No measured case had a halogen, a precursor or a large ligand, or was on Mo or a silicide.", "A random 162 steps were searched again on PET-MAD alone, about three times as hard and from another seed. In rev-vdW-DF2 its top was over 0.1 eV lower (about 14% of a typical barrier) in 24, and that much higher in 11. Only 10 of the lower ones were converged saddles that lead to the products, and those were at most 0.5 eV lower.", "As a test of the program alone, VASP made r²SCAN+rVV10 single points on the same structures for 1099 steps of smaller fragments without spin. Its barriers differed from our DFT code's by a mean 0.004 eV (0.6% of their mean size), and by at most 0.03."], "outcome": "The top is a saddle that was converged on DFT's forces, with a negative curvature along its mode. DFT relaxations from its two sides gave the structures before and after it. Those could stop at 0.05 eV/Å, so either may be a shelf and no true minimum.", "top_above_the_reactants_eV": {"rev-vdW-DF2": 0.73, "r²SCAN+rVV10": 0.73, "optB88-vdW": 0.76, "RPBE": 1.06, "range": "0.33 eV, 40% of their mean size (0.03 eV without RPBE)"}, "top_above_the_free_molecule_eV": {"rev-vdW-DF2": 0.42, "r²SCAN+rVV10": 0.36, "optB88-vdW": 0.36, "RPBE": 1.22, "range": "0.86 eV, 146% of their mean size (0.06 eV without RPBE)", "signs": "agree"}, "reaction_energy_eV": {"rev-vdW-DF2": -1.14, "r²SCAN+rVV10": -1.2, "optB88-vdW": -1.07, "RPBE": -0.8, "range": "0.40 eV, 38% of their mean size (0.13 eV without RPBE)", "signs": "agree"}, "rates": {"about": "By transition-state theory, at kT/h over the highest in free energy of the top and the two sides, with no tunnelling, diffusion or count of equivalent paths. Where two fragments meet, a constant is per site, and is to be multiplied by both coverages. The adsorbate's atoms vibrate harmonically on a rigid slab, with imaginary modes and those under 50 cm⁻¹ raised to that, which understates the entropy of what is loosely bound.", "°C": [200, 300, 400], "forward": {"rev-vdW-DF2_zero_point_change_to_the_top_eV": -0.03, "rev-vdW-DF2_prefactor_over_the_top_at_300_°C_per_s": "9.0e+11", "log10_rate_constant_per_s": {"rev-vdW-DF2": [4.5, 5.9, 6.8], "r²SCAN+rVV10": [4.4, 5.8, 6.7], "optB88-vdW": [4.2, 5.6, 6.5], "RPBE": [1.0, 2.9, 4.3], "range": [3.5, 3.0, 2.5], "range_without_RPBE": [0.3, 0.3, 0.3]}}, "backward": {"rev-vdW-DF2_zero_point_change_to_the_top_eV": 0.01, "rev-vdW-DF2_prefactor_over_the_top_at_300_°C_per_s": "6.3e+12", "log10_rate_constant_per_s": {"rev-vdW-DF2": [-7.1, -3.7, -1.2], "r²SCAN+rVV10": [-7.9, -4.3, -1.7], "optB88-vdW": [-6.7, -3.3, -0.9], "RPBE": [-7.1, -3.6, -1.2], "range": [1.2, 1.0, 0.8], "range_without_RPBE": [1.2, 1.0, 0.8]}}, "from_the_gas": {"about": "Of an ideal gas that is trapped at every collision, and then either leaves or takes this step, on 15 sites a nm².", "collisions_per_site_and_s_at_10_Pa": [7400.0, 6700.0, 6200.0], "log10_chance_per_collision": {"rev-vdW-DF2": [-8.4, -7.5, -6.8], "r²SCAN+rVV10": [-7.8, -6.9, -6.3], "optB88-vdW": [-7.8, -6.9, -6.3], "RPBE": [-16.9, -14.5, -12.7], "range": [9.1, 7.6, 6.4], "range_without_RPBE": [0.6, 0.6, 0.5]}}}, "in_rev-vdW-DF2": {"apart": {"SiClF3*": "no bond to the slab", "F*": "F to 1 Si", "SiClF2*": "Si to 2 Rh; Cl to 1 Si"}, "along_the_path": {"before": {"eV_against_the_top_on_the_structures_mesh": -0.69, "parting_F1–Si2_Å": 1.58, "bonded": "no bond to the slab"}, "top": {"eV_against_the_top_on_the_structures_mesh": 0.0, "parting_F1–Si2_Å": 1.7, "bonded": "F to 1 Si"}, "after": {"eV_against_the_top_on_the_structures_mesh": -1.76, "parting_F1–Si2_Å": 3.08, "bonded": "F to 1 Si; Si to 2 Rh"}}, "at_the_top": {"bonds_to_the_slab_Å": {"F1–Si(s)": [2.08]}, "own_bonds_Å": {"F1–Si2": 1.7, "Si2–F3": 1.6, "Si2–F4": 1.6, "Si2–Cl5": 2.04}, "bader_charge_e": -0.32, "bader_charges_e": {"F1": -0.9, "Si2": 3.03, "F3": -0.83, "F4": -0.88, "Cl5": -0.73}, "work_function_eV": {"clean": 4.84, "with_it": 5.08}, "largest_move_of_a_slab_atom_Å": 0.06, "wavenumbers_cm-1": "154i 32 34 42 53 134 168 218 244 305 396 492 581 845 872", "structure_Å": "F1 0.00 0.00 2.00; Si2 -0.17 1.64 2.40; F3 0.52 1.43 3.82; F4 0.40 3.10 2.07; Cl5 -2.18 1.81 2.68; Si(s) 0.16 -0.58 0.00"}}, "notes": ["SiClF3* is taken as it lands from the gas, with no full bond from its Si to the slab. A form with one may be much lower, and may be the one in which it lands on another face.", "In RPBE the reactant lies above the free molecule at this structure, so that method's rates here mean little."], "run_times": ["a search for a fragment's poses with the learned potential PET-MAD (101 atoms): 452 s on 16 vCPUs (AMD EPYC).", "a search for a step's saddles with the learned potential PET-MAD (101 atoms): 4,349 s on 16 vCPUs (Intel Xeon).", "rev-vdW-DF2 search for a saddle and its ends in our DFT code, with the learned potential PET-MAD choosing the steps, 2 runs (101 atoms): 524 to 1,970 s each on 16 vCPUs (AMD EPYC, Intel Xeon).", "rev-vdW-DF2 relaxation of a slab in our DFT code (96 atoms): 34 s on 16 vCPUs (AMD EPYC).", "rev-vdW-DF2 single point on a slab in our DFT code, with a search for lower electronic states, 3 runs (96 to 101 atoms): 30 to 277 s each on 16 vCPUs (AMD EPYC).", "r²SCAN+rVV10 single point on a slab in our DFT code, with a search for lower electronic states, 2 runs (96 to 101 atoms): 138 to 156 s each on 16 vCPUs (AMD EPYC).", "optB88-vdW single point on a slab in our DFT code, with a search for lower electronic states, 2 runs (96 to 101 atoms): 26 to 35 s each on 16 vCPUs (AMD EPYC).", "RPBE single point on a slab in our DFT code, with a search for lower electronic states, 2 runs (96 to 101 atoms): 19 to 79 s each on 16 vCPUs (AMD EPYC, Intel Xeon).", "searches for saddles and their ends with a learned potential, and not DFT (101 atoms): 18 s on one shared H100.", "rev-vdW-DF2 force constants of an adsorbate by finite differences in our DFT code (101 atoms): 573 s on 16 vCPUs (AMD EPYC)."]}